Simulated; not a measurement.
{"formula": "Sr3Al3N5", "space_group": "P-1", "property": "effective masses", "method": {"name": "r²SCAN without spin–orbit coupling or phonons, as the bare bands' conductivity masses, averaged over each edge's carriers at 300 K", "program": "The DFT code and BoltzTraP2 26.3.1", "known_error": "In our tests against HSE06 with spin–orbit coupling, r²SCAN's mean masses were 8% off for the electrons of 12 semiconductors and 13% off for the holes of nine, which were mostly too light."}, "notes": ["A carrier's mass is the harmonic mean over directions.", "The distance to the next band is the least at one k-point, among the states within 0.1 eV of the edge.", "Coordinates of k are in the reciprocal axes of the conventional cell.", "The remaining notes are on the crystal's structure and ground state.", "The gap in r²SCAN is typically 20 to 30% too narrow, by our tests."], "values": {"electron_mass_mₑ": 0.35, "electron_masses_by_direction_mₑ": {"at 2° from [111]": 0.32, "at 19° from [1−10]": 0.35, "at 6° from [11−1]": 0.41}, "electron_density_of_states_mass_mₑ": 0.35, "effective_density_of_conduction_states_at_300_K_per_cm3": 5.1e+18, "conduction_bottom_at": "Γ", "distance_to_the_next_conduction_band_eV": 0.91, "hole_mass_mₑ": 2.8, "hole_masses_by_direction_mₑ": {"at 8° from c": 1.4, "at 20° from [110]": 4.7, "at 19° from [1−10]": 5.7}, "hole_density_of_states_mass_mₑ": 5.1, "effective_density_of_valence_states_at_300_K_per_cm3": 2.9e+20, "valence_top_at": "near k = (0.12, 0.31, −0.5)", "distance_to_the_next_valence_band_eV": 0.1}, "structure": {"cell": {"a": 5.729, "b": 7.249, "c": 8.57, "alpha": 108.91, "beta": 102.72, "gamma": 96.12}, "sites": [["Sr", "2i", 0.1638, 0.1556, 0.2083], ["Sr", "2i", 0.1693, 0.3582, 0.8787], ["Sr", "2i", 0.3115, 0.9229, 0.6085], ["Al", "2i", 0.2006, 0.4615, 0.5758], ["Al", "2i", 0.3891, 0.6144, 0.2912], ["Al", "2i", 0.4104, 0.8178, 0.9735], ["N", "2i", 0.1236, 0.5516, 0.387], ["N", "2i", 0.2706, 0.0194, 0.9111], ["N", "2i", 0.2815, 0.7197, 0.1213], ["N", "2i", 0.3249, 0.225, 0.5317], ["N", "2i", 0.4487, 0.6081, 0.7818]], "relaxed_in": "r²SCAN", "starting_structure": "a calculated one from the Materials Project"}, "ground_state": {"method": "r²SCAN", "program": "dft", "energy_above_hull_meV_per_atom": 0, "magnetic_order": "none"}, "run_times": {"this_property": ["r²SCAN single point with band energies, 5 runs (22 atoms, 36 k-points): from 14 s (bands at 266 k-points) to 26 s (bands at 287 k-points) on 16 vCPUs (AMD EPYC), summing to 94 s.", "r²SCAN single point with band energies (22 atoms, 36 k-points, bands at 1 k-point): 15 s on 4 vCPUs (AMD EPYC).", "BoltzTraP2, band interpolation and Boltzmann transport (22 atoms, 5 bands, 614 irreducible k-points): 13 s on 4 vCPUs (AMD EPYC).", "Together these used 27 vCPU-minutes."]}}